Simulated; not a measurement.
{"formula": "Yb8Si11", "space_group": "Imm2", "property": "surface energy and work function", "of": {"face": "(0 1 1)", "terminations": ["Yb, with Si at 0.43 Å beneath it as cut", "YbSi, with Si at 0.72 Å beneath it as cut"]}, "method": {"name": "r²SCAN on a slab", "program": "dft", "known_error": "In our r²SCAN tests, work functions were 0.2 eV too low on average and up to 0.7 (37 faces of 16 crystals), and five elements' mean surface energies within 21% of measurement; compounds' are untested."}, "notes": ["The surface stress is rough: in our test on one face of a metal, it went from 0.8 to 1.9 N/m with the mesh and the thickness.", "The slab's two sides differ, so its energy and stress are their means, and any pair of numbers is in the order of the terminations.", "The slab is bare and stoichiometric. A learned potential (PET-OMat) chose its cut and starting positions, from which r²SCAN relaxed it, with its middle held. A reconstruction may have been missed, and no other thickness was tried.", "The values leave out spin–orbit coupling.", "The remaining notes are on the crystal's structure and ground state.", "r²SCAN binds trivalent Yb too weakly, by about 0.6 eV for each Yb atom beyond its usual error, and divalent YbCl₂ by 0.4, in our tests against measurement. It also puts Yb's filled 4f levels too high, which narrows the gap of a compound of divalent Yb or closes it."], "caution": "The crystal's structure or ground state is in some doubt; see the notes after the results.", "structure": {"cell": {"a": 4.221, "b": 7.697, "c": 23.888}, "sites": [["Yb", "2a", 0, 0, 0], ["Yb", "2a", 0, 0, 0.2723], ["Yb", "2b", 0, 0.5, 0.0038], ["Yb", "2b", 0, 0.5, 0.2759], ["Yb", "4d", 0, 0.2501, 0.871], ["Yb", "4d", 0, 0.2566, 0.1447], ["Si", "2a", 0, 0, 0.3987], ["Si", "2a", 0, 0, 0.5917], ["Si", "2a", 0, 0, 0.6897], ["Si", "2b", 0, 0.5, 0.4015], ["Si", "2b", 0, 0.5, 0.6795], ["Si", "4d", 0, 0.2474, 0.4593], ["Si", "4d", 0, 0.255, 0.7451], ["Si", "4d", 0, 0.2923, 0.5583]], "relaxed_in": "r²SCAN", "starting_structure": "a calculated one from the Materials Project", "slab": {"atoms": 38, "thickness_A": 14.7, "surface_cell": {"a": 4.22, "b": 12.72, "gamma": 80.5}}}, "values": {"mean_surface_energy_J_per_m2": 1.1, "work_function_eV": [3.53, 3.55], "mean_tensile_surface_stress_averaged_over_directions_N_per_m": 0.7, "outer_atoms_move_out_from_slab_middle_A": [{"Yb": 0.1}, {"Yb": -0.1, "Si": 0.05}]}, "ground_state": {"method": "r²SCAN", "program": "dft", "energy_above_hull_meV_per_atom": 5, "magnetic_order": "none"}, "notes_on_the_results": {"notes": ["The cut breaks 20.8 Yb–Si (2.90 to 3.03 Å), 7.6 Yb–Yb (3.63 to 3.65 Å) and 3.8 Si–Si (2.38 to 2.45 Å) bonds per nm², for the two new faces together.", "Another cut of this face gives 1.12 J/m², as the mean of its two sides.", "The remaining notes are on the crystal's structure and ground state.", "Spin–orbit coupling takes the ground state's density of states at the Fermi level from 0.78 to 2.35 per eV per atom. So large a change may come from a sharp peak, and is then unreliable."]}, "run_times": {"this_property": ["The learned potential PET-OMat, first guess at the structure, which DFT may not use (19 atoms): 11 s on 4 vCPUs (AMD EPYC).", "The learned potential PET-OMat, screening and relaxations of candidate slabs, 3 runs (at most 112 atoms): from 95 s (1 face) to 2.7 min (15 faces) on 16 vCPUs (Intel Xeon), summing to 6.0 min.", "r²SCAN relaxation in a fixed cell, 5 runs (cell with vacuum): from 38 s (19 atoms, 45 k-points, 4 steps) to 4.3 min (38 atoms, 27 k-points, 8 steps) on 16 vCPUs, summing to 12 min.", "r²SCAN single point, 8 runs: from 34 s (19 atoms, 104 k-points, cell with vacuum) to 4.4 min (38 atoms, 52 k-points, cell with vacuum) on 16 vCPUs (Intel Xeon), summing to 22 min.", "Together these used 11 vCPU-hours.", "These runs were for 5 cuts of its faces together."]}}